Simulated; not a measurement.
{"formula": "Sb17S27", "space_group": "P1", "property": "band gap", "method": {"name": "HSE06, without phonons or spin–orbit coupling", "program": "dft", "known_error": "In our tests HSE06 left no gap in two magnets that are measured to have one of about 1 eV or more."}, "notes": ["The calculation keeps the crystal's symmetry, so it could miss a gap that needs orbitals or charges to order, or atoms to pair."], "caution": "The crystal's structure or ground state is in some doubt; see the notes after the results.", "values": {"band_gap_eV": 0.0, "sizes_of_the_largest_moments_within_atomic_spheres_μB": {"S": 0.16, "Sb": 0.1}}, "structure": {"cell": {"a": 8.629, "b": 8.636, "c": 15.226, "alpha": 104.27, "beta": 95.2, "gamma": 94.74}, "sites": [["Sb", "1a", 0, 0, 0], ["Sb", "1a", 0.0096, 0.6201, 0.4047], ["Sb", "1a", 0.0763, 0.2919, 0.5464], ["Sb", "1a", 0.1716, 0.9536, 0.6766], ["Sb", "1a", 0.2365, 0.2114, 0.2301], ["Sb", "1a", 0.2663, 0.6209, 0.8121], ["Sb", "1a", 0.3357, 0.3322, 0.0048], ["Sb", "1a", 0.4091, 0.6194, 0.5349], ["Sb", "1a", 0.5022, 0.2816, 0.6776], ["Sb", "1a", 0.5683, 0.5623, 0.2189], ["Sb", "1a", 0.5951, 0.9447, 0.8098], ["Sb", "1a", 0.6506, 0.2718, 0.4067], ["Sb", "1a", 0.664, 0.6637, -0.003], ["Sb", "1a", 0.7418, 0.9576, 0.5362], ["Sb", "1a", 0.8389, 0.6225, 0.682], ["Sb", "1a", 0.9236, 0.286, 0.8184], ["Sb", "1a", 0.9351, 0.8786, 0.2149], ["S", "1a", 0.0023, 0.3121, 0.9781], ["S", "1a", 0.0306, 0.9816, 0.5019], ["S", "1a", 0.1157, 0.6285, 0.6142], ["S", "1a", 0.215, 0.9501, 0.2759], ["S", "1a", 0.2216, 0.2713, 0.7347], ["S", "1a", 0.2909, 0.6218, 0.3826], ["S", "1a", 0.2834, 0.5013, 0.151], ["S", "1a", 0.2966, 0.9325, 0.8368], ["S", "1a", 0.2979, 0.0777, 0.0742], ["S", "1a", 0.3439, 0.6445, 0.9712], ["S", "1a", 0.3623, 0.3075, 0.5004], ["S", "1a", 0.4437, 0.9696, 0.6124], ["S", "1a", 0.5522, 0.6088, 0.7416], ["S", "1a", 0.5623, 0.2439, 0.2486], ["S", "1a", 0.615, 0.8167, 0.15], ["S", "1a", 0.6424, 0.977, 0.3828], ["S", "1a", 0.6255, 0.2627, 0.8389], ["S", "1a", 0.6356, 0.4043, 0.0719], ["S", "1a", 0.6708, 0.9686, 0.9702], ["S", "1a", 0.6901, 0.6429, 0.4883], ["S", "1a", 0.79, 0.2952, 0.6149], ["S", "1a", 0.8894, 0.942, 0.7405], ["S", "1a", 0.9241, 0.5871, 0.2445], ["S", "1a", 0.9327, 0.1407, 0.1519], ["S", "1a", 0.9562, 0.3105, 0.3868], ["S", "1a", 0.9585, 0.6019, 0.838], ["S", "1a", 0.9763, 0.7342, 0.062]], "relaxed_in": "r²SCAN+rVV10", "starting_structure": "a calculated one from the Materials Project"}, "ground_state": {"method": "r²SCAN+rVV10", "program": "dft", "energy_above_hull_meV_per_atom": 71, "band_gap_eV": 0.0, "band_gap_with_spin_orbit_eV": 0.0, "magnetic_order": "ferromagnetic", "kind_of_order_is_decided_in_this_method": false}, "notes_on_the_results": {"notes": ["Neither spin has a gap at the Fermi level in HSE06.", "The remaining notes are on the crystal's structure and ground state.", "The magnetic order is undecided, since a rougher run with opposed spins, which are slight within the atomic spheres, ended near or below parallel spins and wasn't followed up. DFT often gives a metal weak moments that the real one lacks, so this one's may not be real."]}, "run_times": {"this_property": ["HSE06 single point with band energies (44 atoms, 6 k-points, bands at 9 k-points, spin-polarised): 45 min on 32 vCPUs (AMD EPYC)."]}}